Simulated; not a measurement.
{"formula": "La12Ni5Sn", "space_group": "Immm", "property": "Bader charges", "method": {"name": "r²SCAN, with Bader's analysis of the density", "program": "our DFT code", "known_error": "In our tests on over 100 crystals, our DFT code's and VASP's mean charges of an element differed by 0.01 e in the median, and by about 0.3 e at most, in perchlorates, where our DFT code's match a calculation with all the electrons."}, "notes": ["Sites are numbered by element in the order of the structure's list, and are given only where an element's atoms differ by 0.05 e or more.", "A Bader charge is not an oxidation state: in a salt it's usually smaller, and in an alloy it also counts how the atoms share the space.", "Our own script averages the atoms' charges, and gives any maximum of the density on a bond between two like atoms of a non-metal or metalloid to those atoms.", "Electrons between the atoms, as in an electride, count as an atom's unless the density has a maximum there.", "The values leave out spin–orbit coupling."], "structure": {"cell": {"a": 9.737, "b": 10.085, "c": 10.626}, "sites": [["La", "8l", 0, 0.1847, 0.1957], ["La", "8m", 0.3135, 0, 0.3272], ["La", "8n", 0.3102, 0.1793, 0], ["Ni", "2a", 0, 0, 0], ["Ni", "4g", 0, 0.3667, 0], ["Ni", "4j", 0.5, 0, 0.1253], ["Sn", "2c", 0.5, 0.5, 0]], "relaxed_in": "r²SCAN", "starting_structure": "a calculated one from the Alexandria database"}, "values": {"mean_charges_e": {"La": 0.79, "Ni": -1.51, "Sn": -1.95}, "charges_of_unlike_sites_e": {"La1": 0.63, "La2": 0.84, "La3": 0.91, "Ni1": -1.71, "Ni2": -1.42, "Ni3": -1.51}, "mean_basin_volumes_Å3": {"La": 29.5, "Ni": 24.2, "Sn": 46.5}}, "ground_state": {"method": "r²SCAN", "program": "our DFT code", "energy_above_hull_meV_per_atom": 0, "magnetic_order": "none"}, "run_times": {"this_property": ["Our DFT code, r²SCAN single point with Bader charges (18 atoms, 192 k-points): 39 s on 16 vCPUs (AMD EPYC)."]}}